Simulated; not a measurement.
{"formula": "Nb4FeP", "space_group": "P4/mcc", "property": "optical response and colour of a metal", "method": {"name": "r²SCAN", "program": "dft", "known_error": "In our tests on 21 metals, its reflectance near 633 nm missed the measured one by 4 percentage points in the median, but by 19 to 28 in copper, TiN and AuAl₂, and in an earlier test by 38 in VN."}, "notes": ["The spectrum is that of independent particles, without local fields or spin–orbit coupling. The free electrons' damping isn't calculated, but taken as 0.1 eV. The transitions between bands are smeared by 0.1 eV, and their lifetimes, which would smooth peaks and dips, are left out.", "A reflectance is a flat surface's at normal incidence, and the colour is that of its mirror reflection in daylight. They and ε are means over polarisations. The film is free-standing and has that mean ε, and the sunlight is AM1.5G. The sphere is far smaller than the wavelength, and a value for a range is a mean over photon energy.", "These are the figures of the magnetic order that is given, and can change much with that order. The plasma energy and colour can be far off if the moments are false.", "The lowest plasmon is taken as the first energy at which ε₁ rises through zero with an ε₂ under 2, or under 5 if that zero is sharp. The strongest peak of energy loss can lie far higher. Over 8 eV ε₁ often grazes zero, so the plasmon can be many eV wide, and another zero could have counted. Its energy hasn't been tested against measurement.", "The remaining notes are on the crystal's structure and ground state.", "r²SCAN puts the magnetic metals Cr, Fe and Co too low in energy beside many of their compounds, so one that has been made can seem unstable, most of all where that element is among its competing phases.", "r²SCAN can give a metal moments that are too large, or that the real one lacks, and can choose the wrong order."], "structure": {"cell": {"a": 6.168, "c": 4.992}, "sites": [["Nb", "8m", 0.1622, 0.3378, 0], ["Fe", "2a", 0, 0, 0.25], ["P", "2c", 0.5, 0.5, 0.25]], "relaxed_in": "r²SCAN", "starting_structure": "a calculated one from the Materials Project"}, "values": {"unscreened_plasma_energy_of_free_electrons_eV": 2.57, "least_unscreened_plasma_energy_over_polarisations_eV": 2.29, "polarisation_of_plasmon_and_onset": "along c", "lowest_plasmon_eV": 21.26, "interband_onset_eV": null, "reflectance_percent": {"450 nm": 58, "550 nm": 60, "633 nm": 59, "650 nm": 59}, "permittivity_at_633_nm": {"ε1": 4.4, "ε2": 31}, "interband_ε2": {"0.5 eV": 93, "0.75 eV": 58, "1 eV": 48, "1.25 eV": 43, "1.5 eV": 36, "2 eV": 31, "3 eV": 19, "5 eV": 12}, "colour_CIELAB": {"L*": 81, "a*": -1, "b*": 1, "C*": 2}, "sunlight_absorbed_by_an_opaque_piece_percent": 39, "daylight_through_a_10_nm_film_percent": 14, "width_of_hyperbolic_range_eV": 0.0, "absorption_of_a_small_sphere_in_water_um2_per_um3": {"400 to 700 nm": 10, "700 to 1350 nm": 3.5}, "mean_interband_ε2_from_800_to_2500_nm": 51}, "ground_state": {"method": "r²SCAN", "program": "dft", "energy_above_hull_meV_per_atom": 131, "magnetic_order": "ferromagnetic"}, "notes_on_the_results": {"notes": ["The free electrons' plasma energy is 2.57 eV (2.3 across c and 3.1 along c). The plasmon is given for light polarised along c, where the crystal conducts best. That polarisation's ε₁ first rises through zero at 0.74 eV, but with an ε₂ of 51 that is too damped to count as a plasmon. The lowest zero that is sharp, or has little loss, is the plasmon at 21.26 eV.", "For light polarised along c, the ε₂ of the transitions between bands is already over 1 at 0.3 eV, the lowest energy that is looked at, so no onset is given. A clear window, in which it stays under 1 just above the plasmon, is looked for only where the plasmon lies under 5 eV.", "The absorption of a small sphere of it in water has no strong, clear peak between 0.5 and 5 eV, but rises to 44 μm² per μm³ by 5 eV. The sphere's plasmon needs ε₁ near −3.5 and a small ε₂.", "From 2.95 eV to 3.30 eV, ε₁ is negative for one polarisation and positive for another, and that is the widest of several such stretches. But to count as hyperbolic it has to be larger in size than ε₂ in both, and no such range is 0.05 eV wide. Within that stretch it comes nearest at 3.08 eV, where ε is 0.96 + 20i across c and −1.5 + 19i along c."]}, "run_times": {"this_property": ["r²SCAN single point with independent-particle optics (12 atoms, 448 k-points, 108 empty bands, spin-polarised): 21 min on 16 vCPUs (AMD EPYC)."]}}